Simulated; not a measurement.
{"formula": "SnAsSe3", "space_group": "P6_3mc", "property": "lattice thermal conductivity", "of": {"temperature_K": 300}, "method": {"name": "harmonic phonons by finite displacements in r²SCAN+rVV10", "program": "Our DFT code for the forces and phonopy 4.13 for the interpolation, with our own scripts for the force constants and sums", "known_error": "In our tests of r²SCAN, 11 of 136 crystals with a measured structure had an imaginary mode, and in 7 crystals whose lowest mode was at 20i to 73i cm⁻¹, VASP's lay within 9 cm⁻¹ of it."}, "notes": ["The electrons are smeared by 0.15 eV, which weakens any anomaly that comes from the Fermi surface.", "In a metal an imaginary mode can depend on the functional: in our test on a compound without moments, one of about 70i cm⁻¹ in r²SCAN was a real 75 in PBEsol.", "The k-points can move a metal's low modes far: in our tests a denser mesh raised one by half in one metal, and made a large imaginary one real in another.", "The values leave out spin–orbit coupling."], "caution": "Some of these results are doubtful; see the notes after them.", "values": {"conductivity_W_per_m_K": null}, "structure": {"cell": {"a": 3.86, "c": 18.965}, "sites": [["Sn", "2a", 0, 0, 0], ["As", "2b", "1/3", "2/3", 0.1916], ["Se", "2a", 0, 0, 0.2663], ["Se", "2b", "1/3", "2/3", 0.6], ["Se", "2b", "1/3", "2/3", 0.9182]], "relaxed_in": "r²SCAN+rVV10", "starting_structure": "a calculated one from the Alexandria database"}, "ground_state": {"method": "r²SCAN+rVV10", "program": "our DFT code", "energy_above_hull_meV_per_atom": 81, "magnetic_order": "none"}, "notes_on_the_results": {"notes": ["No conductivity was calculated, since the Boltzmann equation needs every phonon to be real.", "The imaginary modes weren't calculated again with more k-points, although too few can make one where the bands are steep.", "There are imaginary modes at 2 of the 4 wavevectors that were calculated. The lowest calculated mode is 79i cm⁻¹ at M. It has 63% of its kinetic energy on As and 32% on Se. As moves furthest. So the crystal, as calculated, would distort at 0 K, unless zero-point motion prevents it. Heat can make such a structure stable, which harmonic phonons can't show."]}, "run_times": {"this_property": ["Our DFT code, r²SCAN+rVV10 single point (10 atoms, 576 k-points): 39 s on 4 vCPUs (AMD EPYC).", "Our DFT code, r²SCAN+rVV10 single point, 35 runs: from 32 s (10 atoms, 576 k-points) to 80 s (20 atoms, 288 k-points) on 16 vCPUs (AMD EPYC), summing to 31 min.", "phonopy, phonon spectrum and thermal properties from given force constants (10 atoms): 4 s on 4 vCPUs (Intel Xeon).", "phonopy, phonon density of states from given force constants (10 atoms): 1 s on 4 vCPUs (AMD EPYC).", "Together these used 8.3 vCPU-hours."]}}